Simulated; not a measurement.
{"formula": "Zn2Ta2O7", "space_group": "C2/c", "property": "dielectric response", "method": {"name": "r²SCAN perturbation theory, at 0 K", "program": "dft"}, "notes": ["The indices and the reflectance, at normal incidence, hold well below the gap and above the vibrations, and the polarisability is by Clausius and Mossotti's relation. A single permittivity is a mean over directions, and the single index and the reflectance follow from the mean electronic permittivity. The principal indices are listed lowest first, and the birefringence is their spread.", "Tensors have x along a and y in the plane of a and b, and a Born tensor is that of the atom at its site's listed position, with a row for each direction of the field. An element's sites are numbered in the structure's order.", "The listed frequencies are harmonic, at Γ and transverse, with each degenerate set given once, and a negative one is imaginary. Stability away from Γ wasn't calculated.", "The values leave out spin–orbit coupling.", "The remaining notes are on the crystal's structure and ground state.", "In a wide-gap oxide of Ti, V, Nb, Ta, Mo or W, the gap in r²SCAN is typically 0 to 15% below the measured edge of absorption, by our tests."], "caution": "Some of these results are doubtful; see the notes after them.", "values": {"static_permittivity": null, "electronic_permittivity": 3.79, "ionic_permittivity": null, "refractive_index": 1.95, "principal_refractive_indices": [1.927, 1.944, 1.973], "birefringence": 0.045, "reflectance_below_the_gap": 0.103, "electronic_polarisability_Å3_per_formula_unit": 17.1, "static_permittivity_tensor": null, "electronic_permittivity_tensor": [[3.89, 0, 0], [0, 3.78, 0], [0, 0, 3.71]], "born_charges_e": [{"site": "Zn", "mean": 2.45, "tensor": [[2.12, 0.01, -0.01], [-0.27, 2.53, 0.13], [0.04, -0.11, 2.7]]}, {"site": "Ta", "mean": 5.16, "tensor": [[6.35, -0.12, 0.28], [-0.13, 4.74, 0.23], [0.14, 0.1, 4.39]]}, {"site": "O1", "mean": -2.58, "tensor": [[-5.55, 0, -1.44], [0, -0.9, 0], [-1.52, 0, -1.28]]}, {"site": "O2", "mean": -2.14, "tensor": [[-1.6, -0.09, -0.32], [-0.17, -2.71, -1.34], [-0.21, -1.41, -2.11]]}, {"site": "O3", "mean": -2.29, "tensor": [[-2.72, -0.11, 0.56], [-0.01, -1.28, -0.2], [0.55, -0.14, -2.87]]}, {"site": "O4", "mean": -1.89, "tensor": [[-1.37, -0.43, 0.21], [-0.46, -2.82, 0.94], [0.23, 0.93, -1.47]]}], "infrared_active_frequencies_cm-1": [-8, 68, 108, 117, 126, 132, 172, 178, 196, 204, 222, 226, 240, 270, 303, 327, 329, 341, 369, 415, 443, 471, 515, 606, 651, 675, 741, 778, 873, 919], "permittivity_that_each_adds": null, "other_optical_frequencies_cm-1": [42, 55, 66, 111, 112, 122, 124, 127, 155, 157, 195, 213, 220, 229, 247, 253, 268, 307, 315, 342, 357, 387, 401, 431, 445, 497, 658, 689, 762, 773, 842, 881, 925], "highest_polar_longitudinal_frequency_cm-1": 968}, "structure": {"cell": {"a": 6.713, "b": 8.558, "c": 11.084, "beta": 111.13}, "sites": [["Zn", "8f", 0.203, 0.0646, 0.4962], ["Ta", "8f", 0.3002, 0.2179, 0.804], ["O", "4e", 0, 0.7502, 0.25], ["O", "8f", 0.1121, 0.1172, 0.0777], ["O", "8f", 0.1547, 0.2945, 0.3586], ["O", "8f", 0.186, 0.4738, 0.1236]], "relaxed_in": "r²SCAN", "starting_structure": "a guess, made by putting other elements into another crystal's structure, and relaxing or resizing it with learned potentials"}, "ground_state": {"method": "r²SCAN", "program": "dft", "energy_above_hull_meV_per_atom": 77, "magnetic_order": "none"}, "notes_on_the_results": {"notes": ["The static permittivity is too unsure to count as a result. A polar vibration, at 8i cm⁻¹, is too near zero to tell whether the crystal would distort, since for such a vibration a real frequency under 22 cm⁻¹ can't be told from an imaginary one. From the electrons and the real vibrations alone, the static permittivity would be 9.17 along b, and from 9.19 to 20.9 in the plane of a and c, with a mean of 13.1. That leaves out a polar vibration that came out imaginary or at zero, so a real crystal's value may be far higher for a field along that vibration's dipole.", "The lowest optical vibration's kinetic energy is 47% Ta, 35% O and 18% Zn, and the highest one's 99% O.", "By site, the lowest vibration's kinetic energy is 47% Ta, 20% O4 and 18% Zn.", "The structure's symmetry forbids piezoelectricity.", "The remaining notes are on the crystal's structure and ground state.", "The crystal's relaxation moved far from the starting structure.", "Learned potentials relaxed some other structures of this formula and put them higher, and DFT didn't calculate them, so one may still be lower."], "on_the_method": {"known_error": "In our tests against measurements, in r²SCAN, electronic permittivities under 5, in transition metals' compounds, were typically 10% off (4 crystals)."}}, "run_times": {"this_property": ["r²SCAN DFPT Γ-point phonons, permittivity and Born charges with their ground state (22 atoms, 32 k-points, further k-points of its own for the field's response): 46 s on 16 vCPUs (AMD EPYC)."]}}